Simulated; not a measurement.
{"formula": "CaTiTeO6", "space_group": "P312", "property": "point defect", "of": {"defect": "Sb on Te's site"}, "method": {"name": "HSE06 supercell at one k-point, with the atoms held where r²SCAN left them after a search in PBEsol, and corrected for its size", "program": "VASP 6.6.1, with our DFT code for the band gap and the permittivities, and pydefect 0.10.1 for the correction", "known_error": "Only two deep acceptors' levels were checked, which were 0.06 and 0.13 eV deeper than measured; it binds localised holes less deeply than our study in r²SCAN, by up to 2 eV in the widest gaps."}, "notes": ["Charges from +1 to −1 were calculated, in a supercell of 72 atoms whose images lie 10.0 Å apart. There, at one mean-value k-point, away from Γ, VASP relaxed nine defect structures with PBEsol, and then, with r²SCAN, the best at each charge that the defect held. A relaxation stops, often at its first step in the second functional, once it is predicted to gain under 4 meV more in the first or 8 meV in the second, and that gain is counted. One that runs out of steps may have up to 50 meV left. The size correction (after Kumagai and Oba) uses a static permittivity of 9.3 to 15.8 by axis.", "VASP then ran HSE06 on four of the defect's structures and on the perfect cell, with the atoms held. Those are the states that were stable in r²SCAN or might become so, and the hybrid hasn't tested any other charge. The valence-band top is the perfect cell's highest level, moved by r²SCAN's step from its k-point to the true top, and the gap of 4.3 eV is HSE06's by our DFT code. These values leave out spin–orbit coupling, which hardly changes the ground state's gap.", "This Sb has no valence electron left to give once the defect's charge is −1, so at +1 the further holes are on the host's atoms. Only the nearest neighbours are listed, so longer bonds may be left out.", "The remaining notes are on the crystal's structure and ground state.", "In a wide-gap oxide of Ti, V, Nb, Ta, Mo or W, the gap in r²SCAN is typically 0 to 15% below the measured edge of absorption, by our tests."], "caution": "Some of these results are doubtful; see the notes after them.", "structure": {"cell": {"a": 5.16, "c": 5.007}, "sites": [["Ca", "1a", 0, 0, 0], ["Ti", "1d", "1/3", "2/3", 0.5], ["Te", "1f", "2/3", "1/3", 0.5], ["O", "6l", 0.3758, 0.0061, 0.7131]], "relaxed_in": "r²SCAN", "starting_structure": "a calculated one, made by putting other elements into a structure from the Materials Project or the Crystallography Open Database and relaxing it with the learned potential PET-OMat"}, "values": {"host_band_gap_eV": 4.29, "stable_charges": [1, 0, -1], "further_charges_may_be_stable": true, "transition_levels": [{"charges": "+1/0", "above_valence_band_eV": 0.5, "below_conduction_band_eV": 3.79}, {"charges": "0/-1", "above_valence_band_eV": 1.02, "below_conduction_band_eV": 3.28}]}, "ground_state": {"method": "r²SCAN", "program": "our DFT code", "energy_above_hull_meV_per_atom": 0, "magnetic_order": "none"}, "notes_on_the_results": {"notes": ["As the Fermi level rises through the gap, the defect's charge goes from +1 to 0, then −1. (+1/0) lies 0.50 eV above the valence-band top and 3.79 eV below the conduction-band bottom. (0/−1) lies 1.02 eV above the valence-band top and 3.28 eV below the conduction-band bottom.", "Counting from the valence-band top, the study from r²SCAN's energies, in the same gap, has (0/−1) at 1.37 eV. That study's energy at a charge of 0 isn't plain r²SCAN's, whose self-interaction tends to spread a carrier. The trapped hole's energy is taken from its orbital, as calculated in the same structure without that carrier.", "At a charge of −1, it has 6 O at 1.98 Å, where Te had 6 O at 1.93 Å. At a charge of 0, with one unpaired electron and 78% of the atoms' spin on one O, it has 6 O at 1.96 to 2.06 Å, where Te had 6 O at 1.93 Å. At a charge of +1, it has 6 O at 1.91 to 2.06 Å, where Te had 6 O at 1.93 Å, and lies 0.4 Å off the site, and two O have formed a bond of 1.57 Å.", "At a charge of 0, HSE06 leaves a force of 0.9 eV/Å, net of any in the perfect cell, on an atom, so that state might gain up to some tenths of an eV by relaxing. With self-interaction taken out, the study in r²SCAN traps a hole 1.37 eV from the valence-band top, at a charge of 0. Methods can differ by half an eV or more on such a carrier, even on one structure.", "No starting structure put a second hole into the first one's distortion, so a state with two may lie lower than any here, which would deepen its level or add one.", "In the study in r²SCAN, the last hole at a charge of +1 is bound hardly more deeply, if at all, than one that traps itself in the perfect crystal, which gains 0.71 eV with its self-interaction avoided. So it may belong or pass to the host, and that charge may not be stable. In such a compound of Ti, HSE06's gap may be too wide as well as too narrow, and the levels' depths err with it."]}, "run_times": {"this_property": ["Our DFT code, r²SCAN single point (9 atoms, 96 k-points): 6 s on 4 vCPUs (AMD EPYC).", "Our DFT code, HSE06 single point with band energies (9 atoms, 4×4×4 k-mesh, bands at 2 k-points): 20 s on 16 vCPUs (AMD EPYC).", "Our DFT code, r²SCAN single point with band energies (9 atoms, 6×6×6 k-mesh, bands at 4 k-points): 8 s on 4 vCPUs (AMD EPYC).", "Our DFT code, r²SCAN DFPT Γ-point phonons, permittivity and Born charges with their ground state (9 atoms, 96 k-points, further k-points of its own for the field's response): 18 s on 16 vCPUs (AMD EPYC).", "pydefect, finite-size charge corrections, 17 runs: 2 to 3 s each on 4 vCPUs, summing to 39 s.", "Its runs, timed or not, include those on the perfect crystal, and the semilocal search for the defect's structures."]}}